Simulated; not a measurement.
{"formula": "NaCuHg2F8", "space_group": "Cmmm", "property": "altermagnetism and spin splitting", "method": {"name": "r²SCAN", "program": "dft", "known_error": "Its classing of a given order agreed with a second analysis for all 137 antiferromagnets in our tests, so it is as sure as the calculated order and structure."}, "notes": ["These values belong to the calculated collinear order, which may well not be the real one, and another order would have others.", "In the calculated order, spins are opposed in half of the Cu–Cu pairs at 5.00 Å and in all at 6.92 Å. The real crystal's pattern can be another.", "The values leave out spin–orbit coupling.", "The remaining notes are on the crystal's structure and ground state.", "r²SCAN can choose the wrong magnetic order, or give one to a crystal that really has none."], "caution": "The crystal's structure or ground state is in some doubt; see the notes after the results.", "structure": {"cell": {"a": 7.057, "b": 7.09, "c": 6.921}, "sites": [["Na", "2a", 0, 0, 0], ["Cu", "2d", 0, 0, 0.5], ["Hg", "4l", 0, 0.5, 0.2552], ["F", "4i", 0, 0.3044, 0], ["F", "4j", 0, 0.2706, 0.5], ["F", "8o", 0.1805, 0, 0.2968]], "relaxed_in": "r²SCAN", "starting_structure": "a calculated one from the Alexandria database"}, "values": {"is_altermagnet": false, "largest_spin_moment_within_a_sphere_μB": 1.17}, "ground_state": {"method": "r²SCAN", "program": "dft", "energy_above_hull_meV_per_atom": 33, "magnetic_order": "antiferromagnetic"}, "notes_on_the_results": {"notes": ["It isn't an altermagnet, since a translation takes one spin's atoms to the other's, which makes the two spins' bands the same at every k-point. None of the orders that were searched is one.", "The remaining notes are on the crystal's structure and ground state.", "Without a U, the gap in r²SCAN of a compound with moments on an open d shell can be several times too narrow."]}}